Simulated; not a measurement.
{"material": "amorphous SiO₂/largely crystalline HfO₂ with an oxide layer of 50% Gd and 50% Ho", "family": "dipole layers between amorphous silica and largely crystalline hafnia", "design": {"dopant": "Ho", "codopant": "Gd", "share": 50}, "added_cations_1e14_per_cm2": {"Gd": 3.63, "Ho": 3.63}, "method": "Learned potentials made this structure. NEP89 quenched the two films, and PET-MAD relaxed them, and then, with every mass set to 25 u, melted the middle of the stack at 5000 K, held it at 3200 K for 4.5 ps, cooled it to 1400 K in 9 ps and then to 100 K, and relaxed it. r²SCAN in VASP at 420 eV (PAW, Γ point, dipole correction) then relaxed it for up to 12 steps, towards 0.12 eV/Å. Atoms tagged 0 stayed where the potentials put them, and those tagged 2 moved as one body. A threshold shift is the vacuum step of a blank, which is the same stack with a layer of HfO₂, less this stack's. The learned potential is poor for open 4f shells, so it melted Y in place of Gd, and only the DFT relaxation tells the two apart. There Gd is trivalent, with its 4f electrons held in the core, so their levels are left out of the gap. The learned potential is poor for open 4f shells, so it melted Y in place of Ho, and only the DFT relaxation tells the two apart. There Ho is trivalent, with its 4f electrons held in the core, so their levels are left out of the gap. Our DFT code has no PAW file of Eu, Gd or Yb with 4f in the core, so VASP calculated these cells. The undoped ones are our DFT code's.", "check_against_measurements": "This method missed its check: for six elements, differences between mean shifts were 0.32 V off, where 0.25 was allowed and predicting no change gives 0.44. That supports a large change's direction, and not its size. The other quantities are unchecked. Measured with Gd alone, in other stacks: about −0.35 V from a cap of unknown dose, though +0.11 V without the gate's silicon overlayer (Caraveo-Frescas et al., Applied Physics Letters, 2012). No measured shift was compared for Ho.", "limits": "There is no silicon channel, gate metal or fixed charge, and the layer was put at the interface by hand. The potentials have no explicit long-range electrostatics. PET-MAD's energies favour large dipoles more than r²SCAN's do, so it probably exaggerates differences between layers. The slab's free faces can set its gap. The melt's height is fixed by an assumed volume for each oxide, which the added thickness mostly repeats.", "note": "This is one small glass. Its step scatters from glass to glass by 0.6 to 1.2 V, depending on the layer, so only the mean of many is a prediction. A state's shares are of its weight inside VASP's PAW spheres, and another division would give other shares.", "caution": "Some of these results are doubtful; see the notes after them.", "zero_of_the_shifts": "The blank only adds HfO₂ to HfO₂, which should shift nothing, yet its vacuum step lies 0.26 ± 0.05 V from that of the stack with no layer, for an unknown cause. So the zero of these shifts is unsure by about that much, and those from the blank were mostly more negative than the measured ones.", "threshold_shift_of_all_cells_V": {"mean": -0.358, "standard_error": 0.07, "cells": 127, "mean_from_the_stack_with_no_layer": -0.099}, "r2SCAN": {"vacuum_step_hafnia_less_silica_eV": -1.272, "slab_gap_eV": 3.948, "highest_filled_state_shares": {"Si": 0.0, "O": 0.9, "Hf": 0.09, "Ho": 0.0, "Gd": 0.01}, "lowest_empty_state_shares": {"Si": 0.0, "O": 0.17, "Hf": 0.81, "Ho": 0.01, "Gd": 0.01}, "threshold_shift_V": -0.268, "largest_force_left_eV_per_angstrom": 0.277, "dopants": {"Gd": {"effective_coordination_number": 5.35, "oxygen_bond_angstrom": 2.297, "share_of_its_oxygens_on_Si": 0.37, "share_of_its_oxygens_on_Hf": 0.84}, "Ho": {"effective_coordination_number": 4.73, "oxygen_bond_angstrom": 2.223, "share_of_its_oxygens_on_Si": 0.56, "share_of_its_oxygens_on_Hf": 0.67}}, "Si_O_Si_bridges": 39, "oxygens_on_one_Si": 18, "O_O_bonds": 0}, "structure_from_the_learned_potentials": {"cell_angstrom": [10.5, 10.5, 30.0], "elements": "Si O Si O O O O Si Si Si O Si Si O O O O O Si O O O Si Si O O Si O O Si Si O Si O O O O O Si O O Si O O O O O Si Si O O O O Si Si O O O O O O Si Si O O O O Si O Si O O O Hf Hf O Hf Hf O Hf Hf O O O O O O O O O Hf Hf Hf O O O O O O O Hf Hf Hf Hf O O O O Hf O O O Hf O O Hf O O O O O Hf O O O O O Hf O O O O Hf O Hf Hf Hf Hf O O O O O Hf O O O Ho O Ho O Gd Gd O Ho O O Gd Gd O O O O Ho", "tags": "11111001000011011001110101010110000100111000010100101100000111001011101122211121121121111122211112121112121211111212221211212212111211111211122111111111111111111111", "positions_angstrom": [[6.372, 6.864, 10.001], [6.045, 9.454, 12.377], [2.758, 4.621, 12.163], [4.623, 2.001, 10.172], [7.344, 0.16, 10.316], [4.228, 0.771, 6.334], [3.615, 0.023, 8.688], [0.391, 3.86, 10.685], [8.544, 1.323, 6.45], [1.654, 8.799, 6.954], [7.317, 7.693, 6.431], [6.32, 3.353, 6.486], [8.537, 4.821, 13.781], [3.034, 3.031, 11.994], [10.498, 6.438, 8.875], [6.523, 6.046, 11.369], [9.378, 5.955, 12.958], [3.289, 8.769, 6.785], [4.272, 9.977, 7.304], [7.321, 8.137, 10.367], [3.59, 0.619, 12.531], [7.755, 5.786, 14.872], [1.027, 1.058, 6.165], [5.748, 2.985, 9.504], [3.034, 5.487, 8.351], [7.017, 2.949, 10.528], [7.544, 6.204, 7.074], [8.665, 9.202, 12.289], [8.376, 9.32, 8.314], [7.097, 2.648, 12.122], [0.098, 3.762, 15.582], [3.107, 3.1, 7.46], [0.102, 6.146, 7.295], [7.594, 2.522, 5.901], [7.888, 10.376, 6.034], [0.14, 2.41, 11.343], [9.104, 5.886, 6.767], [1.35, 9.315, 8.496], [4.146, 1.88, 11.719], [9.887, 0.138, 10.101], [9.463, 4.501, 10.465], [2.081, 4.222, 7.995], [1.308, 1.248, 7.771], [0.946, 4.78, 6.988], [2.177, 1.953, 5.387], [1.177, 4.766, 11.858], [8.712, 1.345, 8.094], [7.318, 0.727, 16.88], [7.343, 9.203, 7.034], [6.665, 4.953, 6.493], [5.351, 7.078, 15.184], [1.139, 9.95, 5.907], [3.458, 2.877, 17.352], [4.052, 5.652, 9.569], [8.544, 0.18, 9.218], [5.803, 9.532, 7.426], [6.145, 2.661, 7.964], [0.892, 7.412, 6.646], [7.179, 6.339, 8.652], [7.341, 4.063, 12.953], [1.393, 3.729, 9.398], [0.389, 0.835, 11.156], [2.012, 0.276, 8.882], [4.918, 3.121, 5.649], [3.471, 5.583, 11.077], [10.025, 1.533, 5.805], [1.828, 0.713, 10.402], [7.314, 9.415, 11.422], [5.146, 4.476, 9.46], [3.613, 2.255, 6.16], [4.844, 7.072, 9.505], [4.04, 9.817, 15.44], [2.024, 9.674, 22.764], [9.03, 8.002, 23.894], [0.291, 5.566, 22.286], [0.465, 6.395, 20.337], [9.004, 2.7, 21.715], [9.002, 0.096, 13.846], [9.04, 4.576, 22.792], [3.672, 3.937, 19.188], [5.361, 6.969, 19.773], [7.281, 6.758, 24.022], [7.835, 4.989, 17.709], [7.272, 3.78, 21.087], [5.528, 1.61, 23.469], [9.85, 7.233, 18.034], [0.209, 9.01, 20.204], [1.789, 4.504, 18.526], [1.54, 3.345, 14.891], [7.193, 1.186, 21.503], [3.771, 0.275, 23.301], [7.272, 0.274, 23.313], [5.528, 8.011, 23.888], [5.487, 7.366, 17.828], [3.771, 3.642, 21.316], [4.121, 8.545, 20.207], [2.292, 2.377, 19.769], [3.783, 9.197, 24.604], [9.159, 9.02, 15.108], [9.031, 1.606, 23.484], [1.433, 2.152, 17.952], [3.515, 4.003, 15.499], [4.032, 0.842, 16.782], [3.791, 5.569, 22.284], [3.746, 5.864, 20.246], [2.03, 1.61, 23.466], [7.293, 6.403, 20.299], [2.019, 7.104, 22.088], [7.217, 3.452, 18.799], [3.985, 1.049, 21.472], [8.765, 2.234, 19.661], [0.458, 0.535, 18.538], [1.947, 2.688, 21.704], [5.541, 4.583, 22.781], [1.96, 0.84, 16.416], [0.27, 0.272, 23.311], [5.521, 7.103, 22.082], [3.78, 6.756, 24.025], [5.417, 4.832, 18.464], [0.276, 9.192, 24.613], [5.444, 4.467, 15.469], [9.388, 0.244, 19.696], [7.27, 9.195, 24.613], [2.918, 5.684, 16.423], [2.04, 4.58, 22.783], [0.281, 6.752, 24.031], [3.418, 0.18, 18.499], [7.296, 5.567, 22.284], [0.25, 3.67, 21.306], [8.099, 9.206, 19.876], [10.416, 2.977, 16.963], [5.529, 9.675, 22.752], [6.334, 5.795, 16.697], [10.38, 0.831, 15.018], [1.09, 6.162, 17.625], [9.155, 7.514, 19.907], [5.575, 2.654, 21.736], [2.027, 8.006, 23.893], [5.894, 0.186, 17.535], [0.15, 5.35, 15.948], [0.044, 1.102, 21.421], [9.033, 7.099, 22.086], [9.024, 9.67, 22.767], [1.959, 8.047, 20.253], [2.314, 7.573, 18.386], [8.618, 0.082, 17.616], [1.21, 7.928, 15.944], [1.898, 1.231, 14.164], [5.426, 2.466, 19.617], [5.353, 0.231, 13.926], [7.265, 0.508, 15.235], [5.677, 5.827, 13.515], [0.117, 9.841, 16.651], [8.046, 1.51, 12.687], [9.256, 6.532, 10.607], [9.431, 3.65, 14.451], [3.986, 1.991, 14.956], [9.918, 7.122, 14.856], [3.637, 7.821, 16.382], [3.488, 5.019, 13.562], [5.552, 2.229, 12.564], [0.4, 0.224, 12.638], [7.216, 2.31, 17.228], [5.068, 0.037, 19.77]]}, "structure_after_r2SCAN": {"cell_angstrom": [10.5, 10.5, 30.0], "elements": "Si O Si O O O O Si Si Si O Si Si O O O O O Si O O O Si Si O O Si O O Si Si O Si O O O O O Si O O Si O O O O O Si Si O O O O Si Si O O O O O O Si Si O O O O Si O Si O O O Hf Hf O Hf Hf O Hf Hf O O O O O O O O O Hf Hf Hf O O O O O O O Hf Hf Hf Hf O O O O Hf O O O Hf O O Hf O O O O O Hf O O O O O Hf O O O O Hf O Hf Hf Hf Hf O O O O O Hf O O O Ho O Ho O Gd Gd O Ho O O Gd Gd O O O O Ho", "tags": "11111001000011011001110101010110000100111000010100101100000111001011101122211121121121111122211112121112121211111212221211212212111211111211122111111111111111111111", "positions_angstrom": [[6.365, 6.977, 9.933], [5.911, 9.469, 12.271], [2.727, 4.88, 12.073], [4.568, 2.1, 10.125], [7.315, 0.209, 10.285], [4.228, 0.771, 6.334], [3.615, 0.023, 8.688], [0.442, 3.827, 10.676], [8.544, 1.323, 6.45], [1.654, 8.799, 6.954], [7.317, 7.693, 6.431], [6.32, 3.353, 6.486], [8.463, 4.994, 13.705], [3.119, 3.32, 11.938], [10.498, 6.438, 8.875], [6.546, 6.084, 11.24], [9.315, 5.998, 12.724], [3.289, 8.769, 6.785], [4.272, 9.977, 7.304], [7.314, 8.215, 10.343], [3.502, 0.85, 12.51], [7.715, 6.087, 14.674], [1.027, 1.058, 6.165], [5.717, 3.06, 9.471], [3.034, 5.487, 8.351], [6.989, 3.059, 10.478], [7.544, 6.204, 7.074], [8.542, 9.331, 12.365], [8.376, 9.32, 8.314], [7.078, 2.798, 12.072], [0.121, 4.121, 15.502], [3.107, 3.1, 7.46], [0.102, 6.146, 7.295], [7.594, 2.522, 5.901], [7.888, 10.376, 6.034], [0.364, 2.428, 11.504], [9.104, 5.886, 6.767], [1.35, 9.315, 8.496], [4.108, 2.074, 11.68], [9.862, 0.229, 10.138], [9.461, 4.303, 10.384], [2.081, 4.222, 7.995], [1.308, 1.248, 7.771], [0.946, 4.78, 6.988], [2.177, 1.953, 5.387], [1.149, 4.916, 11.724], [8.712, 1.345, 8.094], [7.256, 1.096, 16.733], [7.343, 9.203, 7.034], [6.665, 4.953, 6.493], [5.407, 7.478, 15.038], [1.139, 9.95, 5.907], [3.325, 3.325, 17.136], [4.074, 5.759, 9.508], [8.544, 0.18, 9.218], [5.803, 9.532, 7.426], [6.145, 2.661, 7.964], [0.892, 7.412, 6.646], [7.179, 6.339, 8.652], [7.278, 4.195, 12.916], [1.424, 3.676, 9.387], [0.415, 0.829, 11.196], [2.012, 0.276, 8.882], [4.918, 3.121, 5.649], [3.47, 5.828, 10.998], [10.025, 1.533, 5.805], [1.826, 0.674, 10.407], [7.253, 9.478, 11.403], [5.137, 4.558, 9.418], [3.613, 2.255, 6.16], [4.861, 7.181, 9.378], [4.101, 10.18, 15.324], [2.043, 10.235, 22.505], [9.049, 8.564, 23.636], [0.31, 6.127, 22.027], [0.427, 6.969, 20.123], [9.041, 3.25, 21.46], [8.94, 0.31, 13.838], [9.058, 5.138, 22.533], [3.66, 4.499, 18.904], [5.418, 7.767, 19.676], [7.299, 7.319, 23.764], [7.867, 5.443, 17.532], [7.294, 4.322, 20.842], [5.547, 2.171, 23.21], [9.897, 7.892, 17.828], [0.076, 9.524, 20.118], [1.958, 5.383, 18.525], [1.495, 3.704, 14.682], [7.216, 1.724, 21.266], [3.79, 0.836, 23.043], [7.291, 0.835, 23.054], [5.546, 8.572, 23.629], [5.486, 7.691, 17.688], [3.79, 4.231, 21.055], [4.033, 9.206, 19.993], [2.228, 3.017, 19.54], [3.801, 9.758, 24.346], [9.111, 9.223, 15.06], [9.049, 2.168, 23.226], [1.521, 2.254, 17.854], [3.458, 4.386, 15.334], [4.014, 1.294, 16.507], [3.81, 6.13, 22.026], [4.034, 6.425, 19.989], [2.048, 2.172, 23.208], [7.307, 6.924, 20.072], [2.038, 7.665, 21.829], [7.204, 3.885, 18.544], [3.926, 1.68, 21.251], [8.77, 2.715, 19.436], [0.379, 0.803, 18.407], [1.986, 3.277, 21.485], [5.56, 5.144, 22.523], [1.977, 1.046, 16.194], [0.288, 0.834, 23.053], [5.54, 7.664, 21.823], [3.799, 7.317, 23.766], [5.408, 5.007, 17.954], [0.295, 9.754, 24.354], [5.379, 4.851, 15.2], [9.258, 0.703, 19.535], [7.289, 9.756, 24.354], [2.886, 6.07, 16.244], [2.058, 5.142, 22.524], [0.3, 7.313, 23.772], [3.302, 0.954, 18.346], [7.314, 6.128, 22.025], [0.27, 4.231, 21.088], [7.954, 9.661, 19.729], [10.669, 3.371, 16.913], [5.548, 10.236, 22.494], [6.31, 6.141, 16.504], [10.294, 1.117, 14.955], [1.081, 6.7, 17.362], [9.097, 8.02, 19.694], [5.596, 3.24, 21.5], [2.045, 8.567, 23.634], [5.801, 0.63, 17.406], [0.093, 5.736, 15.789], [0.039, 1.647, 21.184], [9.052, 7.66, 21.828], [9.043, 10.231, 22.508], [1.834, 8.625, 20.031], [2.18, 8.258, 18.138], [8.527, 0.465, 17.511], [1.237, 8.199, 15.646], [1.768, 1.562, 14.055], [5.459, 2.946, 19.446], [5.334, 0.372, 13.747], [7.193, 0.742, 15.11], [5.614, 6.179, 13.361], [0.077, 9.975, 16.588], [8.055, 1.664, 12.591], [9.114, 6.316, 10.477], [9.358, 3.896, 14.486], [3.921, 2.368, 14.785], [9.997, 7.445, 14.418], [3.687, 8.198, 16.223], [3.364, 5.409, 13.458], [5.548, 2.324, 12.494], [0.378, 0.192, 12.666], [7.203, 2.701, 16.993], [4.964, 0.698, 19.574]]}, "notes_on_the_results": {"known_limit": "Where our DFT code holds a lanthanide's 4f shell in the core, it uses pslibrary's PAW files with an added f projector. That projector was set by agreement with VASP, so a repeat in VASP isn't wholly independent. "}, "run_times": ["melt and quench of 2 cells with the learned potential PET-MAD, 64 runs (164 atoms): 2,110 to 5,670 s each on 4 vCPUs (AMD EPYC, Intel Xeon).", "r²SCAN relaxation in VASP, 128 runs (164 atoms): 1,532 to 10,243 s each on 16 vCPUs (AMD EPYC, Intel Xeon).", "HSE06 single point in VASP, 4 runs (164 atoms): 1,679 to 2,540 s each on 16 vCPUs (AMD EPYC, Intel Xeon)."]}